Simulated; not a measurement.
{"series": "Sn adatoms at steps of Hf", "what_changes": "the step", "about": "These values are gathered from the members' own records, and the series may have further members that aren't given here. A pair of members is compared in the methods that have both. The methods disagree on it if two put it in opposite orders, each by more than any stated margin, and it's otherwise too close to tell if one is within that margin. Signs are counted likewise. A percentage is null where the mean size is within the margin. Agreement between methods doesn't show that they're right.", "quantities": [{"quantity": "barrier for hopping along the step's foot, in eV", "methods_and_checks": ["Plane-wave PAW in the DFT code. Sites and paths were searched on a learned potential that was corrected to each member's first method, and were converged in every semilocal one, while any hybrid's values are single points. The steps lie only four to six rows apart, and wider terraces weren't tried. That, the slab's thinness and its k-mesh can each move a small value by a large part of itself. A barrier for hopping is the highest saddle on the lowest route that was found from the adatom's lowest site to a copy of it, less that site's energy. Against 5 measured barriers along steps, r²SCAN+rVV10's median error is 35% (0.27 eV), and against 10 measured Ehrlich–Schwoebel barriers it is 0.15 eV (120% of their mean size), with 0.68 eV the worst. PBEsol's are 39% and 136%, and RPBE's 30% and 98%. Always guessing the median measured value would err by 18% and 0.05 eV (44%), so both miss our marks. It was noticed afterwards that one measured descent probably counts from a trap at the step's brink. Counted so, r²SCAN+rVV10's median error falls to 0.10 eV (85%), which still misses. Real steps have kinks, at which descent can be easier."], "members": [{"member": "a B step (with a triangular microfacet) of Hf(0001)", "note": "Its own record lists a doubt.", "PBEsol": 0.272, "r²SCAN+rVV10": 0.39, "RPBE": 0.262}, {"member": "an A step (with a square microfacet) of Hf(0001)", "note": "Its own record lists a doubt.", "PBEsol": 0.327, "r²SCAN+rVV10": 0.329, "RPBE": 0.321}], "agreement": {"margin": 0.02, "all methods": {"on_each_member's_sign": {"agree": 2, "disagree": 0}, "on_each_pair's_order": {"agree": 0, "disagree": 1}}, "r²SCAN+rVV10 against PBEsol": {"on_each_member's_sign": {"agree": 2, "disagree": 0}, "on_each_pair's_order": {"agree": 0, "disagree": 1}, "mean_difference": 0.06, "mean_absolute_difference_as_percent_of_the_mean_size": 20.0, "mean_absolute_difference_in_changes_between_members_as_percent_of_their_mean_size": 210.9}, "RPBE against PBEsol": {"on_each_member's_sign": {"agree": 2, "disagree": 0}, "on_each_pair's_order": {"agree": 1, "disagree": 0}, "mean_difference": -0.008, "mean_absolute_difference_as_percent_of_the_mean_size": 2.7, "mean_absolute_difference_in_changes_between_members_as_percent_of_their_mean_size": 7.3}}}, {"quantity": "Ehrlich–Schwoebel barrier, by a hop, in eV", "methods_and_checks": ["Plane-wave PAW in the DFT code. Sites and paths were searched on a learned potential that was corrected to each member's first method, and were converged in every semilocal one, while any hybrid's values are single points. The steps lie only four to six rows apart, and wider terraces weren't tried. That, the slab's thinness and its k-mesh can each move a small value by a large part of itself. An Ehrlich–Schwoebel barrier is the descent's saddle less that of the terrace's hop. Against 5 measured barriers along steps, r²SCAN+rVV10's median error is 35% (0.27 eV), and against 10 measured Ehrlich–Schwoebel barriers it is 0.15 eV (120% of their mean size), with 0.68 eV the worst. PBEsol's are 39% and 136%, and RPBE's 30% and 98%. Always guessing the median measured value would err by 18% and 0.05 eV (44%), so both miss our marks. It was noticed afterwards that one measured descent probably counts from a trap at the step's brink. Counted so, r²SCAN+rVV10's median error falls to 0.10 eV (85%), which still misses. Real steps have kinks, at which descent can be easier."], "members": [{"member": "a B step (with a triangular microfacet) of Hf(0001)", "note": "Its own record lists a doubt.", "PBEsol": 0.768, "r²SCAN+rVV10": 0.79, "RPBE": 0.681}, {"member": "an A step (with a square microfacet) of Hf(0001)", "note": "Its own record lists a doubt.", "PBEsol": 0.943, "r²SCAN+rVV10": 0.908, "RPBE": 0.831}], "agreement": {"margin": 0.02, "all methods": {"on_each_member's_sign": {"agree": 2, "disagree": 0}, "on_each_pair's_order": {"agree": 1, "disagree": 0}}, "r²SCAN+rVV10 against PBEsol": {"on_each_member's_sign": {"agree": 2, "disagree": 0}, "on_each_pair's_order": {"agree": 1, "disagree": 0}, "mean_difference": -0.0065, "mean_absolute_difference_as_percent_of_the_mean_size": 3.3, "mean_absolute_difference_in_changes_between_members_as_percent_of_their_mean_size": 32.6}, "RPBE against PBEsol": {"on_each_member's_sign": {"agree": 2, "disagree": 0}, "on_each_pair's_order": {"agree": 1, "disagree": 0}, "mean_difference": -0.0995, "mean_absolute_difference_as_percent_of_the_mean_size": 11.6, "mean_absolute_difference_in_changes_between_members_as_percent_of_their_mean_size": 14.3}}}, {"quantity": "Ehrlich–Schwoebel barrier, by exchange, in eV", "methods_and_checks": ["Plane-wave PAW in the DFT code. Sites and paths were searched on a learned potential that was corrected to each member's first method, and were converged in every semilocal one, while any hybrid's values are single points. The steps lie only four to six rows apart, and wider terraces weren't tried. That, the slab's thinness and its k-mesh can each move a small value by a large part of itself. An Ehrlich–Schwoebel barrier is the descent's saddle less that of the terrace's hop. Against 5 measured barriers along steps, r²SCAN+rVV10's median error is 35% (0.27 eV), and against 10 measured Ehrlich–Schwoebel barriers it is 0.15 eV (120% of their mean size), with 0.68 eV the worst. PBEsol's are 39% and 136%, and RPBE's 30% and 98%. Always guessing the median measured value would err by 18% and 0.05 eV (44%), so both miss our marks. It was noticed afterwards that one measured descent probably counts from a trap at the step's brink. Counted so, r²SCAN+rVV10's median error falls to 0.10 eV (85%), which still misses. Real steps have kinks, at which descent can be easier."], "members": [{"member": "a B step (with a triangular microfacet) of Hf(0001)", "note": "Its own record lists a doubt.", "PBEsol": -0.034, "r²SCAN+rVV10": -0.046, "RPBE": -0.006}, {"member": "an A step (with a square microfacet) of Hf(0001)", "note": "Its own record lists a doubt.", "PBEsol": 0.167, "r²SCAN+rVV10": 0.158, "RPBE": 0.308}], "agreement": {"margin": 0.02, "all methods": {"on_each_member's_sign": {"agree": 1, "disagree": 0, "too_close_to_tell": 1}, "on_each_pair's_order": {"agree": 1, "disagree": 0}}, "r²SCAN+rVV10 against PBEsol": {"on_each_member's_sign": {"agree": 2, "disagree": 0}, "on_each_pair's_order": {"agree": 1, "disagree": 0}, "mean_difference": -0.0105, "mean_absolute_difference_as_percent_of_the_mean_size": 10.4, "mean_absolute_difference_in_changes_between_members_as_percent_of_their_mean_size": 1.5}, "RPBE against PBEsol": {"on_each_member's_sign": {"agree": 1, "disagree": 0, "too_close_to_tell": 1}, "on_each_pair's_order": {"agree": 1, "disagree": 0}, "mean_difference": 0.0845, "mean_absolute_difference_as_percent_of_the_mean_size": 84.1, "mean_absolute_difference_in_changes_between_members_as_percent_of_their_mean_size": 56.2}}}, {"quantity": "energy at the step's foot, from the terrace, in eV", "methods_and_checks": ["Plane-wave PAW in the DFT code. Sites and paths were searched on a learned potential that was corrected to each member's first method, and were converged in every semilocal one, while any hybrid's values are single points. The steps lie only four to six rows apart, and wider terraces weren't tried. That, the slab's thinness and its k-mesh can each move a small value by a large part of itself. It is negative where the step's foot binds the adatom more strongly than the terrace does. It wasn't checked against measurements."], "members": [{"member": "a B step (with a triangular microfacet) of Hf(0001)", "note": "Its own record lists a doubt.", "PBEsol": -0.714, "r²SCAN+rVV10": -0.798, "RPBE": -0.572}, {"member": "an A step (with a square microfacet) of Hf(0001)", "note": "Its own record lists a doubt.", "PBEsol": -0.715, "r²SCAN+rVV10": -0.714, "RPBE": -0.555}], "agreement": {"margin": 0.02, "all methods": {"on_each_member's_sign": {"agree": 2, "disagree": 0}, "on_each_pair's_order": {"agree": 0, "disagree": 0, "too_close_to_tell": 1}}, "r²SCAN+rVV10 against PBEsol": {"on_each_member's_sign": {"agree": 2, "disagree": 0}, "on_each_pair's_order": {"agree": 0, "disagree": 0, "too_close_to_tell": 1}, "mean_difference": -0.0415, "mean_absolute_difference_as_percent_of_the_mean_size": 5.9, "mean_absolute_difference_in_changes_between_members_as_percent_of_their_mean_size": null}, "RPBE against PBEsol": {"on_each_member's_sign": {"agree": 2, "disagree": 0}, "on_each_pair's_order": {"agree": 0, "disagree": 0, "too_close_to_tell": 1}, "mean_difference": 0.151, "mean_absolute_difference_as_percent_of_the_mean_size": 21.1, "mean_absolute_difference_in_changes_between_members_as_percent_of_their_mean_size": null}}}, {"quantity": "adsorption energy at the step's foot, in eV", "methods_and_checks": ["Plane-wave PAW in the DFT code. Sites and paths were searched on a learned potential that was corrected to each member's first method, and were converged in every semilocal one, while any hybrid's values are single points. The steps lie only four to six rows apart, and wider terraces weren't tried. That, the slab's thinness and its k-mesh can each move a small value by a large part of itself. An adsorption energy is from the clean slab and the free atom, and is negative where the atom binds. Against 26 measured adsorption energies of metal atoms, nearly all on metals, r²SCAN+rVV10's median error is 26% (0.53 eV; always guessing the measured median gives 15%), and it binds too strongly in 21. That misses our mark of 10%."], "members": [{"member": "a B step (with a triangular microfacet) of Hf(0001)", "note": "Its own record lists a doubt.", "PBEsol": -5.098, "r²SCAN+rVV10": -5.203, "RPBE": -4.252}, {"member": "an A step (with a square microfacet) of Hf(0001)", "note": "Its own record lists a doubt.", "PBEsol": -5.045, "r²SCAN+rVV10": -5.098, "RPBE": -4.194}], "agreement": {"margin": 0.02, "all methods": {"on_each_member's_sign": {"agree": 2, "disagree": 0}, "on_each_pair's_order": {"agree": 1, "disagree": 0}}, "r²SCAN+rVV10 against PBEsol": {"on_each_member's_sign": {"agree": 2, "disagree": 0}, "on_each_pair's_order": {"agree": 1, "disagree": 0}, "mean_difference": -0.079, "mean_absolute_difference_as_percent_of_the_mean_size": 1.6, "mean_absolute_difference_in_changes_between_members_as_percent_of_their_mean_size": 98.1}, "RPBE against PBEsol": {"on_each_member's_sign": {"agree": 2, "disagree": 0}, "on_each_pair's_order": {"agree": 1, "disagree": 0}, "mean_difference": 0.849, "mean_absolute_difference_as_percent_of_the_mean_size": 16.7, "mean_absolute_difference_in_changes_between_members_as_percent_of_their_mean_size": 9.4}}}]}